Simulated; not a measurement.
{"formula": "PtP2", "space_group": "Pa-3", "property": "point defect", "of": {"defect": "Ge on P's site"}, "method": {"name": "HSE06 supercell at one k-point, with the atoms held where r²SCAN left them after a search in PBEsol, and corrected for its size", "program": "VASP 6.6.1, with our DFT code for the band gap and the permittivities, and pydefect 0.10.1 for the correction", "known_error": "Only two deep acceptors' levels were checked, which were 0.06 and 0.13 eV deeper than measured."}, "notes": ["Charges from +1 to −1 were calculated, in a supercell of 48 atoms whose images lie 9.9 Å apart. There, at one mean-value k-point, away from Γ, VASP relaxed eight defect structures with PBEsol, and then, with r²SCAN, the best at each charge that the defect held. A relaxation stops, often at its first step in the second functional, once it is predicted to gain under 4 meV more in the first or 8 meV in the second, and that gain is counted. One that runs out of steps may have up to 50 meV left. The size correction (after Kumagai and Oba) uses a static permittivity of 19.9.", "This method can miss carriers that trap themselves on low-spin Co in its oxides, so it may miss one on Pt here, and a shallow level may in truth be deep.", "Only the nearest neighbours are listed, so longer bonds may be left out.", "A shallow level's depth isn't the hybrid's own, since the model takes its mass and permittivity from the study in r²SCAN.", "The remaining notes are on the crystal's structure and ground state.", "The gap in r²SCAN is typically 20 to 30% too narrow, by our tests."], "caution": "The crystal's structure or ground state is in some doubt; see the notes after the results.", "values": {"host_band_gap_eV": 1.68, "stable_charges": [0, -1], "transition_levels": [{"charges": "0/-1", "above_valence_band_eV": 0.0, "below_conduction_band_eV": 1.68, "kind": "shallow acceptor"}]}, "structure": {"cell": {"a": 5.725}, "sites": [["Pt", "4a", 0, 0, 0], ["P", "8c", 0.39, 0.39, 0.39]], "relaxed_in": "r²SCAN", "starting_structure": "a measured one from the Crystallography Open Database"}, "ground_state": {"method": "r²SCAN", "program": "our DFT code", "energy_above_hull_meV_per_atom": 0, "magnetic_order": "none"}, "notes_on_the_results": {"notes": ["VASP then ran HSE06 on two of the defect's structures and on the perfect cell, with the atoms held. Those are the states that were stable in r²SCAN or might become so, and the hybrid hasn't tested any other charge. The valence-band top is the perfect cell's highest level, moved by r²SCAN's step from its k-point to the true top, and the gap of 1.7 eV is HSE06's by our DFT code. These values leave out spin–orbit coupling, which hardly changes the ground state's gap.", "As the Fermi level rises through the gap, the defect's charge goes from 0 to −1. (0/−1) is shallow: no deeper state of its hole was found, and a hydrogen-like model with a calculated band mass of 0.24 free-electron masses binds it by under 0.01 eV. No positive state was found to be stable in the gap.", "Counting from the valence-band top, the study from r²SCAN's energies, in the same gap, has (0/−1) shallow, under 0.01 eV from the valence-band top by a hydrogen-like model.", "At a charge of −1, it has 1 P at 2.29 Å and 3 Pt at 2.46 Å, where P had 1 P at 2.18 Å and 3 Pt at 2.40 Å.", "The remaining notes are on the crystal's structure and ground state.", "Learned potentials relaxed some other structures of this formula and put them higher, and DFT didn't calculate them, so one may still be lower."]}, "run_times": {"this_property": ["Our DFT code, r²SCAN single point (12 atoms, 54 k-points): 6 s on 4 vCPUs (AMD EPYC).", "Our DFT code, HSE06 single point with band energies (12 atoms, 5×5×5 k-mesh, bands at 4 k-points): 63 s on 16 vCPUs (AMD EPYC).", "Our DFT code, r²SCAN single point with band energies (12 atoms, 5×5×5 k-mesh, bands at 4 k-points): 5 s on 4 vCPUs (AMD EPYC).", "Our DFT code, r²SCAN DFPT Γ-point phonons, permittivity and Born charges with their ground state (12 atoms, 5×5×5 k-mesh, 8×8×8 k-mesh for the density and further k-points of its own for the field's response): 48 s on 16 vCPUs (AMD EPYC).", "pydefect, finite-size charge corrections, 8 runs: 2 s each on 4 vCPUs, summing to 16 s.", "Its runs, timed or not, include those on the perfect crystal, and the semilocal search for the defect's structures."]}}